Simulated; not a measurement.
{"formula": "Sc2Cu", "space_group": "Cmcm", "property": "optical response and colour of a metal", "method": {"name": "r²SCAN", "program": "dft", "known_error": "In our tests on 21 metals, its reflectance near 633 nm missed the measured one by 4 percentage points in the median, but by 19 to 28 in copper, TiN and AuAl₂, and in an earlier test by 38 in VN."}, "notes": ["The spectrum is that of independent particles, without local fields or spin–orbit coupling. The free electrons' damping isn't calculated, but taken as 0.1 eV. The transitions between bands are smeared by 0.1 eV, and their lifetimes, which would smooth peaks and dips, are left out.", "A reflectance is a flat surface's at normal incidence, and the colour is that of its mirror reflection in daylight. They and ε are means over polarisations. The film is free-standing and has that mean ε, and the sunlight is AM1.5G. The sphere is far smaller than the wavelength, and a value for a range is a mean over photon energy.", "r²SCAN puts the filled d bands of Cu too high, so any transitions from them begin too low, in a true metal by some tenths of an eV.", "The lowest plasmon is taken as the first energy at which ε₁ rises through zero with an ε₂ under 2, or under 5 if that zero is sharp. The strongest peak of energy loss can lie far higher. Over 8 eV ε₁ often grazes zero, so the plasmon can be many eV wide, and another zero could have counted. Its energy hasn't been tested against measurement."], "caution": "The crystal's structure or ground state is in some doubt; see the notes after the results.", "structure": {"cell": {"a": 3.288, "b": 14.916, "c": 4.752}, "sites": [["Sc", "4c", 0, 0.0785, 0.25], ["Sc", "4c", 0, 0.7816, 0.25], ["Cu", "4c", 0, 0.4277, 0.25]], "relaxed_in": "r²SCAN", "starting_structure": "a calculated one from the Alexandria database"}, "values": {"unscreened_plasma_energy_of_free_electrons_eV": 3.38, "least_unscreened_plasma_energy_over_polarisations_eV": 2.65, "polarisation_of_plasmon_and_onset": "along a", "lowest_plasmon_eV": 13.13, "interband_onset_eV": null, "reflectance_percent": {"450 nm": 43, "550 nm": 50, "633 nm": 50, "650 nm": 51}, "permittivity_at_633_nm": {"ε1": -2.0, "ε2": 13}, "interband_ε2": {"0.5 eV": 72, "0.75 eV": 38, "1 eV": 32, "1.25 eV": 21, "1.5 eV": 15, "2 eV": 13, "3 eV": 8.7, "5 eV": 6.9}, "plasmonic_quality_−ε1/ε2_at_633_nm": 0.16, "colour_CIELAB": {"L*": 76, "a*": -3, "b*": 7, "C*": 7}, "sunlight_absorbed_by_an_opaque_piece_percent": 43, "daylight_through_a_10_nm_film_percent": 34, "width_of_hyperbolic_range_eV": 0.0, "absorption_of_a_small_sphere_in_water_um2_per_um3": {"400 to 700 nm": 24, "700 to 1350 nm": 7.2}, "mean_interband_ε2_from_800_to_2500_nm": 32}, "ground_state": {"method": "r²SCAN", "program": "dft", "energy_above_hull_meV_per_atom": 68, "magnetic_order": "none"}, "notes_on_the_results": {"notes": ["The free electrons' plasma energy is 3.38 eV (3.9 along a, 2.6 along b and 3.5 along c). The plasmon is given for light polarised along a, where the crystal conducts best. That polarisation's ε₁ first rises through zero at 2.87 eV, but with an ε₂ of 8.1 that is too damped to count as a plasmon. The lowest zero that is sharp, or has little loss, is the plasmon at 13.13 eV.", "Up to 8 eV, the mean ε₂ of the transitions between bands has a local peak of 6.4 at 6.9 eV. For light polarised along a, the ε₂ of the transitions between bands is already over 1 at 0.3 eV, the lowest energy that is looked at, so no onset is given. A clear window, in which it stays under 1 just above the plasmon, is looked for only where the plasmon lies under 5 eV.", "At 633 nm, by axis, ε is −5.3 + 14i along a, −2.1 + 10i along b and 1.3 + 15i along c. Depending on the polarisation, it reflects 57% along a, 47% along b and 47% along c, a contrast of 10 points.", "The absorption of a small sphere of it in water has no strong, clear peak between 0.5 and 5 eV, but rises to 69 μm² per μm³ by 5 eV. The sphere's plasmon needs ε₁ near −3.5 and a small ε₂.", "From 2.86 eV to 3.77 eV, ε₁ is negative for one polarisation and positive for another, and that is the widest of several such stretches. But to count as hyperbolic it has to be larger in size than ε₂ in both, and no such range is 0.05 eV wide. Within that stretch it comes nearest at 3.48 eV, where ε is 0.92 + 7.9i along a, 0.98 + 7.7i along b and −1.0 + 7.9i along c.", "The remaining notes are on the crystal's structure and ground state.", "The crystal lies 68 meV per atom above another structure of this formula, one built by analogy with a form of Sc₂Au, in space group Pnma."]}, "run_times": {"this_property": ["r²SCAN single point with independent-particle optics (6 atoms, 560 k-points, 280-point k-mesh for the optics, 98 bands, k·p interpolation between the k-points): 57 s on 4 vCPUs (Intel Xeon)."]}}